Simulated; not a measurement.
{"formula": "RbCeVO5", "space_group": "C2/c", "property": "effective masses", "method": {"name": "r²SCAN without spin–orbit coupling or phonons, as the bare bands' conductivity masses, averaged over each edge's carriers at 300 K", "program": "The DFT code and BoltzTraP2 26.3.1"}, "notes": ["A carrier's mass is the harmonic mean over directions.", "The distance to the next band is the least at one k-point, among the states within 0.1 eV of the edge.", "A density-of-states mass gives the effective density of states at 300 K, and can lie under the conductivity mass where a band isn't parabolic.", "Values are capped at 50 mₑ. A heavier mass is only rough, and the interpolation's noise can make it far too light.", "Coordinates of k are in the reciprocal axes of the conventional cell.", "The remaining notes are on the crystal's structure and ground state.", "In our tests on thirteen oxides of pentavalent V, the gap in r²SCAN was from 13% narrower than the measured one to 30% wider, and more often wider."], "caution": "Some of these results are doubtful; see the notes after them.", "values": {"electron_mass_mₑ": "over 50", "electron_masses_by_direction_mₑ": {"at 14° from [101]": "over 50", "along b": "over 50", "at 11° from [10−1]": "over 50"}, "electron_density_of_states_mass_mₑ": 38, "effective_density_of_conduction_states_at_300_K_per_cm3": 6e+21, "conduction_bottom_at": "zone-boundary point k = (0, 1, 0)", "distance_to_the_next_conduction_band_eV": 0.0, "hole_mass_mₑ": 2.0, "hole_masses_by_direction_mₑ": {"along c": 0.7, "along b": 16, "normal to the bc plane": 39}, "hole_density_of_states_mass_mₑ": 5.6, "effective_density_of_valence_states_at_300_K_per_cm3": 3.3e+20, "valence_top_at": "zone-boundary point k = (0, 1, 0)", "distance_to_the_next_valence_band_eV": 0.3}, "structure": {"cell": {"a": 7.532, "b": 10.091, "c": 7.979, "beta": 114.03}, "sites": [["Rb", "4e", 0, 0.3359, 0.25], ["Ce", "4a", 0, 0, 0], ["V", "4e", 0, 0.6884, 0.25], ["O", "4e", 0, 0.0635, 0.25], ["O", "8f", 0.0848, 0.2128, 0.6218], ["O", "8f", 0.1811, 0.413, 0.8912]], "relaxed_in": "r²SCAN", "starting_structure": "a calculated one from the Alexandria database"}, "ground_state": {"method": "r²SCAN", "program": "dft", "energy_above_hull_meV_per_atom": 55, "magnetic_order": "none"}, "notes_on_the_results": {"notes": ["Electrons, whose edge lies at the zone-boundary point k = (0, 1, 0): 160 mₑ at 14° from [101], 320 along b and 400 at 11° from [10−1], with a harmonic mean of 250. Their density-of-states mass, with all bands and valleys, is 38.4 mₑ. At the edge's own wavevector, the next band lies 0.02 eV higher. Among the states within 0.1 eV of the edge, that vertical distance falls to zero.", "With spin–orbit coupling the conduction bottom is at Γ, so the electrons' masses may differ from these.", "The conduction band may be cerium's 4f, which r²SCAN misplaces."], "on_the_method": {"known_error": "We have no test on bands as narrow as its electrons', whose masses depend strongly on the functional, and whose real carriers often hop as small polarons."}}, "run_times": {"this_property": ["r²SCAN single point with band energies, 5 runs (16 atoms, 36 k-points): from 6 s (bands at 63 k-points) to 35 s (bands at 289 k-points) on 16 vCPUs, summing to 1.9 min.", "BoltzTraP2, band interpolation and Boltzmann transport (16 atoms, 14 bands, 581 irreducible k-points): 7 s on 4 vCPUs (AMD EPYC).", "Together these used 31 vCPU-minutes."]}}